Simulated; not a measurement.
{"material": "amorphous Si₉₀Y₁₀ oxide", "family": "silicate, aluminate and oxynitride glasses", "design": {"Al": 0, "Mg": 0, "Sr": 0, "La": 0, "Y": 10, "Sc": 0, "Ta": 0, "Ti": 0, "nitrogen": 0}, "nominal_atomic_percent": {"Si": 30.51, "Y": 3.39, "O": 66.1}, "method": "A learned potential (a NEP fitted to r²SCAN) cooled 16 melts of about 401 atoms from 4120 K at 7 K/ps in LAMMPS. Anions were kept from pairing in the melts, and any percentage of N in the name is of the anions. The densities and neighbours are the potential's, at 300 K, over the 16 that stayed amorphous. The mean coordination counts the anions around a cation, which lie within 2.1 Å of Si and 3 Å of Y. The neighbours are counted in the same way. The rest are means over small cells, which the potential quenched faster. r²SCAN in the DFT code relaxed the atoms without spin, in a cell whose volume the potential had set, and HSE06 was run on the result. A gap lies between a cell's highest filled and lowest empty levels at Γ, so tail and defect states count. The formation energy is from the elements' crystals and O₂ and N₂ molecules, with no correction. The quench is many orders of magnitude faster than any real melt's, and the glass has no hydrogen or pores, so a deposited film may be denser or lighter. This composition may crystallise or unmix when it is really melted.", "check_against_measurements": {"summary": "This method's density was compared with 56 measurements on bulk silicate, aluminate and oxynitride glasses, of which 23 were new after the potential's last refit. It was 4% low on average and 11% low at worst, in the only glass with Ta, and a change between two glasses was off by 3.7% (root mean square). Only one glass had Ti, and every one with nitrogen also had Mg, Sr, Sc, Y or La. The number density is the same quantity over the known mean mass, so it has the same errors. No deposited film was compared, and nor was any gap, formation energy or coordination number.", "properties": {"density": {"bar": "met", "least_change_taken_as_resolved": "8%"}, "number density": {"bar": "met", "least_change_taken_as_resolved": "8%"}}}, "density_g_per_cm3": {"mean": 2.452, "standard_error": 0.011}, "atoms_per_nm3": {"mean": 66.619, "standard_error": 0.301}, "mean_coordination": {"mean": 4.191, "standard_error": 0.005}, "formation_energy_ev_per_atom": {"mean": -2.977, "standard_error": 0.009}, "r2scan_gap_ev": {"mean": 5.166, "standard_error": 0.132}, "hse06_gap_ev": {"mean": 6.249, "standard_error": 0.139}, "each_glass_density_g_per_cm3": [2.438, 2.468, 2.431, 2.431, 2.532, 2.472, 2.408, 2.419, 2.387, 2.499, 2.4, 2.438, 2.472, 2.509, 2.413, 2.511], "neighbours": {"Si": {"O": {"number": 4.001, "distance_angstrom": 1.626}}, "Y": {"O": {"number": 5.899, "distance_angstrom": 2.352}}}, "small_cells": {"asked": 6, "relaxed": 6, "with_hse06": 6, "whose_relaxation_ended_early": 0, "with_crystalline_order": 0}, "run_times": ["a learned potential's quench at 7 K/ps in LAMMPS, 4 melts to a run, 4 runs (399 to 401 atoms): 4,237 to 4,422 s each on 4 vCPUs (AMD EPYC).", "a learned potential's quench of 6 small cells in LAMMPS (80 atoms): 270 s on 4 vCPUs (AMD EPYC).", "r²SCAN relaxation, 6 runs (80 to 82 atoms): 22 to 120 s each on 16 vCPUs (AMD EPYC, Intel Xeon).", "r²SCAN single point, 6 runs (80 to 82 atoms): 7 to 17 s each on 16 vCPUs (AMD EPYC, Intel Xeon).", "HSE06 single point, 6 runs (80 to 82 atoms): 13 to 23 s each on 16 vCPUs (AMD EPYC)."]}